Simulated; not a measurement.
{"series": "A molecule breaks one of a surface atom's bonds (the etchant: X₂; the proton's relay: none; the surface: Ge(100)-(2×1), with one H on each dimer atom; the site: 1; the bond: to *Ge (a back bond); the atom's end groups: X₂; the atom's bonds to the solid: 2; the earlier steps: 1 × HX)", "what_changes": "the halogen X", "about": "These values are gathered from the members' own records, and the series may have further members that aren't given here. A pair of members is compared in the methods that have both. The methods disagree on it if two put it in opposite orders, each by more than any stated margin, and it's otherwise too close to tell if one is within that margin. Signs are counted likewise. A percentage is null where the mean size is within the margin. Agreement between methods doesn't show that they're right.", "quantities": [{"quantity": "the reaction energy, in eV", "methods_and_checks": [{"for": ["F", "Br"], "about": "Plane-wave PAW DFT on slabs in VASP 6.6.1, with no zero-point terms. A learned potential proposed the structures, r²SCAN+rVV10 converged them, and any other method is a single point on those. Where 17 saddles from the same search were set against experiments, mostly for small molecules on silicon and metals, r²SCAN+rVV10's energy from the gas was off by 0.38 eV on average (70% of their mean size), and too low in 16. Against seven measured activation energies of eliminations from silanes, halodisilanes and germanes in the gas, r²SCAN+rVV10 with zero-point terms was off by 0.18 eV on average (8%), and missed our mark on the changes between like reactions (0.28 eV off, or about 100% of their mean size). On those molecules ωB97M-V (7%) and CCSD(T) (5%) met our marks. The highest step of one atom's removal didn't predict the measured activation energies of eight whole etches of Si and SiO₂, and missed our mark. Three of those, all by halogens or their atoms, had a stage for which no path to a stable product was found, and the other five were off by 0.8 eV on average (about 80%). These checks, and any counts of repeated searches, are from calculations in our DFT code, another code. The quickest 26 of 28 steps that were searched afresh in both codes had the same sort of outcome, though in one a search found only a part of the path. Their r²SCAN+rVV10 barriers and other energies differed by a mean 0.018 eV (under 2%), and by at most 0.05 eV but for two reaction energies (0.13 and 0.28 eV), whose searches probably found different products. The other 2 weren't compared. RPBE has no dispersion term, so can put a state that dispersion binds, as it does a large adsorbed molecule, far too high. The methods' agreement is therefore also counted without it."}, {"for": ["I"], "about": "Plane-wave PAW DFT on slabs in VASP 6.6.1, with no zero-point terms. A learned potential proposed the structures, r²SCAN+rVV10 converged them, and any other method is a single point on those. Where 17 saddles from the same search were set against experiments, mostly for small molecules on silicon and metals, r²SCAN+rVV10's energy from the gas was off by 0.38 eV on average (70% of their mean size), and too low in 16. Against seven measured activation energies of eliminations from silanes, halodisilanes and germanes in the gas, r²SCAN+rVV10 with zero-point terms was off by 0.18 eV on average (8%), and missed our mark on the changes between like reactions (0.28 eV off, or about 100% of their mean size). On those molecules ωB97M-V (7%) and CCSD(T) (5%) met our marks. The highest step of one atom's removal didn't predict the measured activation energies of eight whole etches of Si and SiO₂, and missed our mark. Three of those, all by halogens or their atoms, had a stage for which no path to a stable product was found, and the other five were off by 0.8 eV on average (about 80%). These checks, and any counts of repeated searches, are from calculations in our DFT code, another code. The quickest 26 of 28 steps that were searched afresh in both codes had the same sort of outcome, though in one a search found only a part of the path. Their r²SCAN+rVV10 barriers and other energies differed by a mean 0.018 eV (under 2%), and by at most 0.05 eV but for two reaction energies (0.13 and 0.28 eV), whose searches probably found different products. The other 2 weren't compared. RPBE has no dispersion term, so can put a state that dispersion binds, as it does a large adsorbed molecule, far too high. The methods' agreement is therefore also counted without it. A value “on a cluster” is a hybrid's on the slab, corrected to the named method on a cluster that is cut from it, and so isn't independent of that hybrid's."}], "members": [{"member": "F", "note": "Its own record lists a doubt. A search for the etchant's first reaction there has a record of its own. It's to the lowest product found. The first search's product gives -6.17 eV in r²SCAN+rVV10. In the lowest product one of the etchant's atoms bridges two others.", "r²SCAN+rVV10": -6.36, "HSE06-D3(BJ)": -6.07, "rev-vdW-DF2": -5.98, "RPBE": -5.41}, {"member": "Br", "note": "Its own record lists a doubt. A search for the etchant's first reaction there has a record of its own. It's to the lowest product found. The first search's product gives -1.18 eV in r²SCAN+rVV10. In the lowest product one of the etchant's atoms bridges two others.", "r²SCAN+rVV10": -1.42, "HSE06-D3(BJ)": -1.44, "rev-vdW-DF2": -1.34, "RPBE": -0.43}, {"member": "I", "note": "Other bonds changed too, so its value isn't this step's. In its product one of the etchant's halogens bridges two atoms."}], "agreement": {"margin": 0.03, "all methods but RPBE": {"on_each_member's_sign": {"agree": 2, "disagree": 0}, "on_each_pair's_order": {"agree": 1, "disagree": 0}}, "all methods": {"on_each_member's_sign": {"agree": 2, "disagree": 0}, "on_each_pair's_order": {"agree": 1, "disagree": 0}}, "HSE06-D3(BJ) against r²SCAN+rVV10": {"on_each_member's_sign": {"agree": 2, "disagree": 0}, "on_each_pair's_order": {"agree": 1, "disagree": 0}, "mean_difference": 0.135, "mean_absolute_difference_as_percent_of_the_mean_size": 4.0, "mean_absolute_difference_in_changes_between_members_as_percent_of_their_mean_size": 6.3}, "rev-vdW-DF2 against r²SCAN+rVV10": {"on_each_member's_sign": {"agree": 2, "disagree": 0}, "on_each_pair's_order": {"agree": 1, "disagree": 0}, "mean_difference": 0.23, "mean_absolute_difference_as_percent_of_the_mean_size": 5.9, "mean_absolute_difference_in_changes_between_members_as_percent_of_their_mean_size": 6.1}, "RPBE against r²SCAN+rVV10": {"on_each_member's_sign": {"agree": 2, "disagree": 0}, "on_each_pair's_order": {"agree": 1, "disagree": 0}, "mean_difference": 0.97, "mean_absolute_difference_as_percent_of_the_mean_size": 24.9, "mean_absolute_difference_in_changes_between_members_as_percent_of_their_mean_size": 0.8}}}]}